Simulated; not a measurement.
{"formula": "Ta2TeSe3", "space_group": "P-6m2", "property": "plasma frequency and Fermi velocity", "method": {"name": "r²SCAN+rVV10", "program": "The DFT code and BoltzTraP2 26.3.1", "known_error": "In our tests on 28 metals, its plasma frequencies missed the measured ones by 13% in the median and were mostly too high, most of all in the magnets Fe and FeSn, at 1.7 and 2.6 times the measured."}, "notes": ["BoltzTraP2 interpolated the bands from 399 irreducible k-points. The sums over the Fermi surface are at 300 K, without spin–orbit coupling. The plasma frequency is Drude's, unscreened. All electrons are taken to have one mean free path λ, which isn't calculated. Correlations that make electrons heavier are left out.", "These are the figures of the magnetic order that is given, and can change much with that order.", "The remaining notes are on the crystal's structure and ground state.", "The magnetic orders were compared without spin–orbit coupling, which is strong on Ta, and can change which is lowest.", "r²SCAN+rVV10 can give a metal moments that are too large, or that the real one lacks, and can choose the wrong order."], "caution": "The crystal's structure or ground state is in some doubt; see the notes after the results.", "structure": {"cell": {"a": 3.504, "c": 26.633}, "sites": [["Ta", "1a", 0, 0, 0], ["Ta", "1b", 0, 0, 0.5], ["Ta", "2h", "1/3", "2/3", 0.2429], ["Te", "2h", "1/3", "2/3", 0.4291], ["Se", "2g", 0, 0, 0.181], ["Se", "2g", 0, 0, 0.3049], ["Se", "2h", "1/3", "2/3", 0.062]], "relaxed_in": "r²SCAN+rVV10", "starting_structure": "a calculated one from the Alexandria database"}, "values": {"plasma_frequency_eV": 1.92, "rms_fermi_velocity_1e5_m_per_s": 2.73, "resistivity_times_mean_free_path_1e-16_ohm_m2": 39.3, "lowest_plasma_frequency_eV": 0.67, "highest_plasma_frequency_eV": 2.3, "resistivity_times_mean_free_path_along_best_axis_1e-16_ohm_m2": 27.4, "resistivity_times_mean_free_path_along_worst_axis_1e-16_ohm_m2": 296, "spin_polarisation_of_current_percent": -8}, "ground_state": {"method": "r²SCAN+rVV10", "program": "dft", "energy_above_hull_meV_per_atom": 25, "magnetic_order": "ferromagnetic", "kind_of_order_is_decided_in_this_method": false}, "notes_on_the_results": {"notes": ["The plasma frequency is 2.30 eV in the ab plane and 0.67 along c, with a root mean square of 1.92.", "The resistivity times λ is 27.4 × 10⁻¹⁶ Ω m² in the ab plane and 296 along c, with a harmonic mean of 39.3.", "The mean plasma frequency is 1.31 eV for the majority spin and 1.41 eV for the minority spin, which add in squares. In these sums the two spins have 0.15 and 0.30 states per eV and atom, with root-mean-square velocities of 3.19 and 2.46 × 10⁵ m/s. With one relaxation time, the current's spin polarisation is 8%, in favour of the minority spin.", "The remaining notes are on the crystal's structure and ground state.", "The magnetic order is undecided, since the lowest states are too close to rank with confidence.", "Spin–orbit coupling takes the ground state's density of states at the Fermi level from 0.46 to 0.60 per eV per atom."]}, "run_times": {"this_property": ["r²SCAN+rVV10 single point with band energies, 7 runs (12 atoms, 392 k-points, spin-polarised): from 33 s (bands at 42 k-points) to 2.2 min (bands at 320 k-points) on 16 vCPUs (AMD EPYC), summing to 9.6 min.", "BoltzTraP2, band interpolation and Boltzmann transport, 4 runs (12 atoms, 13 bands): from 3 s (42 irreducible k-points) to 5 s (399 irreducible k-points) on 4 vCPUs (AMD EPYC), summing to 16 s.", "Together these used 2.6 vCPU-hours."]}}